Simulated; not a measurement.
{"step": "TiBr4* → TiBr3* + Br*", "face": "C49-TiSi₂(021)", "about": "Part of a network of reactions for the thermal atomic layer deposition of TiSi2 on itself. The slab was cut from the crystal at rev-vdW-DF2's lattice (a = 3.537, b = 13.585, c = 3.572 Å), and is 8.6 Å thick, with its lowest 56% of atoms held and Si outermost. In rev-vdW-DF2 it had the lowest surface energy, by only 0.1%, of 34 endings of 9 low-index faces that aren't polar, each in its smallest cell, at chemical potentials midway between those of the film's equilibria with its two neighbouring solids. In rev-vdW-DF2's tests of this slab with Cl, CO and an adatom, a finer k-mesh than the energies' moved an energy of adsorption by up to 0.010 eV (0.7%), a wider cell (where the site was the same) by 0.01 eV (0.8%), and more held layers by 0.04 eV (3.3%), where the percentages are of those energies' mean size. By rev-vdW-DF2's static energies this ending would take up more Si even at the film's Si-poor limit, so a lone fragment here binds to a face that would probably be partly covered. The solid TiSi2 of a cycle's reactions is the usual form, against which this one's static energy is -0.015 eV an atom in rev-vdW-DF2. The film is taken to be this form of the crystal, though it may grow in another, or be amorphous.", "method": "Plane-wave PAW DFT in our DFT code. rev-vdW-DF2 made the structures and vibrations, from starts that learned potentials proposed, and r²SCAN+rVV10, optB88-vdW and RPBE are single points on those structures. optB88-vdW is close kin to rev-vdW-DF2, so their agreement shows little, and RPBE has no dispersion, so it binds large fragments too weakly. A star marks what is adsorbed. Each fragment is alone in its cell on a clean face, where a film that grows is crowded and rough. Energies are electronic, with no zero-point energy unless they say so. The slab is Ti30Si60, with its lowest 50 atoms held, in a cell of 1.36 nm² by 27.5 Å, with a dipole correction. Its k-mesh is 2×2 shifted for structures and 3×3 for energies, which are extrapolated from a Gaussian smearing of 0.2 eV. Each energy had a search for lower electronic states. rev-vdW-DF2's also tested for a magnet, and the other methods have spin only where it found one. Wavenumbers are with the slab held still, so by the reduced mass the stretch of a bond to one of its atoms is too low, by up to about half where that atom is much the lighter. Reactants and products are each at their lowest found, and apart, from runs that aren't among those timed here. For a metal complex that any cycle doses, a whole silane, H2, O2, O3 and N2O, that is only among the forms in which it lands from the gas. Free molecules and solids were relaxed in rev-vdW-DF2 too, in cells and meshes of their own, and each method has one cutoff for them and the slab. Atoms count as bonded within 1.22 times the sum of their covalent radii plus 0.1 Å, and hollows of different stacking aren't told apart.", "search": "The learned potential PET-MAD began 18 scans and 40 guesses with the bonds half made, and refined the lowest, which it also tried at 24 other places. Another learned potential climbed from 32 copies of the lowest tops. DFT tried 3 of the lowest paths, and a lower one may exist. Moves between sites and conformers are taken to be faster than the step. One calculator jumped between all these structures, which is the likely cause of any warning on its trajectory's energy.", "known_errors": ["Against 15 barriers of small molecules on Ru, Rh, Ir and NiAl, derived from measurements (three are those of functionals that match molecular beams, one of them RPBE), the mean absolute error was 0.41 eV (46% of the mean size) in rev-vdW-DF2, 0.50 (55%) in r²SCAN+rVV10, 0.35 (39%) in optB88-vdW and 0.16 (18%) in RPBE. On average rev-vdW-DF2 put the 7 from the gas 0.56 eV (77%) too low, the 5 splittings on the surface 0.29 eV (31%) too low and the 3 recombinations 0.28 eV (22%) too high. In rev-vdW-DF2, 29 differences between them of over 0.2 eV (0.87 on average) were 58% off, and 86% had the right sign. So rev-vdW-DF2 missed our pass mark (0.2 eV and 25%, with differences under 50% off and 85% right in sign). RPBE met it. Trends between faces are barely tested. No measured case had a halogen, a precursor or a large ligand, or was on Mo or a silicide.", "In all 26 whole reactions that were checked against tabulated enthalpies (of metal halides, carbonyls and RuO₄), all four methods put the way from the gaseous precursor to the film too far uphill, by a mean 1.6 to 1.9 eV a molecule (47% to 57% of the mean size). Their spread doesn't show this error, and how it's shared among the steps is unknown.", "A random 162 steps were searched again on PET-MAD alone, about three times as hard and from another seed. In rev-vdW-DF2 its top was over 0.1 eV lower (about 14% of a typical barrier) in 24, and that much higher in 11. Only 10 of the lower ones were converged saddles that lead to the products, and those were at most 0.5 eV lower.", "As a test of the program alone, VASP made r²SCAN+rVV10 single points on the same structures for 1099 steps of smaller fragments without spin. Its barriers differed from our DFT code's by a mean 0.004 eV (0.6% of their mean size), and by at most 0.03."], "outcome": "The top is a saddle that was converged on DFT's forces, with a negative curvature along its mode. DFT relaxations from its two sides gave the structures before and after it. Those could stop at 0.05 eV/Å, so either may be a shelf and no true minimum. It's the highest point of a path of several stages, not all of which DFT followed. The reactants are still whole on both sides of this saddle, so it only changes how they're bound. ", "top_above_the_reactants_eV": {"rev-vdW-DF2": 0.06, "r²SCAN+rVV10": 0.05, "optB88-vdW": 0.07, "RPBE": 0.31, "range": "0.26 eV, 212% of their mean size (0.02 eV without RPBE)"}, "top_above_the_free_molecule_eV": {"rev-vdW-DF2": -0.48, "r²SCAN+rVV10": -0.48, "optB88-vdW": -0.6, "RPBE": 0.56, "range": "1.16 eV, 219% of their mean size (0.12 eV without RPBE)", "signs": "differ, but only by RPBE's"}, "reaction_energy_eV": {"rev-vdW-DF2": -1.57, "r²SCAN+rVV10": -1.75, "optB88-vdW": -1.42, "RPBE": -0.56, "range": "1.19 eV, 90% of their mean size (0.33 eV without RPBE)", "signs": "agree"}, "rates": {"about": "By transition-state theory, at kT/h over the highest in free energy of the top and the two sides, with no tunnelling, diffusion or count of equivalent paths. Where two fragments meet, a constant is per site, and is to be multiplied by both coverages. The adsorbate's atoms vibrate harmonically on a rigid slab, with imaginary modes and those under 50 cm⁻¹ raised to that, which understates the entropy of what is loosely bound.", "°C": [200, 300, 400], "forward": {"rev-vdW-DF2_zero_point_change_to_the_top_eV": -0.01, "rev-vdW-DF2_prefactor_over_the_top_at_300_°C_per_s": "1.8e+12", "log10_rate_constant_per_s": {"rev-vdW-DF2": [11.7, 11.8, 11.9], "r²SCAN+rVV10": [11.8, 11.9, 11.9], "optB88-vdW": [11.6, 11.8, 11.8], "RPBE": [9.1, 9.6, 10.0], "range": [2.7, 2.3, 1.9], "range_without_RPBE": [0.2, 0.1, 0.1]}}, "backward": {"rev-vdW-DF2_zero_point_change_to_the_top_eV": -0.01, "rev-vdW-DF2_prefactor_over_the_top_at_300_°C_per_s": "3.7e+13", "log10_rate_constant_per_s": {"rev-vdW-DF2": [-3.6, -0.6, 1.5], "r²SCAN+rVV10": [-5.5, -2.2, 0.2], "optB88-vdW": [-2.1, 0.6, 2.6], "RPBE": [4.5, 6.1, 7.2], "range": [10.0, 8.3, 7.0], "range_without_RPBE": [3.4, 2.8, 2.4]}}, "from_the_gas": {"about": "Of an ideal gas that is trapped at every collision, and then either leaves or takes this step, on 15 sites a nm².", "collisions_per_site_and_s_at_10_Pa": [4200.0, 3800.0, 3500.0], "log10_chance_per_collision": {"rev-vdW-DF2": [-0.2, -0.6, -1.0], "r²SCAN+rVV10": [-0.2, -0.6, -0.9], "optB88-vdW": [0.0, -0.1, -0.3], "RPBE": [-10.8, -9.6, -8.7], "range": [10.8, 9.5, 8.4], "range_without_RPBE": [0.2, 0.5, 0.7]}}}, "in_rev-vdW-DF2": {"apart": {"TiBr4*": "no bond to the slab", "TiBr3*": "Ti to 2 Si and 2 Ti; Br to 2 Ti (×2)", "Br*": "Br to 1 Si and 1 Ti"}, "along_the_path": {"before": {"eV_against_the_top_on_the_structures_mesh": -0.05, "parting_Ti1–Br3_Å": 2.34, "bonded": "no bond to the slab"}, "top": {"eV_against_the_top_on_the_structures_mesh": 0.0, "parting_Ti1–Br3_Å": 2.37, "bonded": "no bond to the slab"}, "after": {"eV_against_the_top_on_the_structures_mesh": -0.21, "parting_Ti1–Br3_Å": 2.61, "bonded": "Ti to 1 Si; Br to 1 Ti"}}, "at_the_top": {"bonds_to_the_slab_Å": "none, and the nearest contact is 3.32 Å", "own_bonds_Å": {"Ti1–Br2": 2.37, "Ti1–Br3": 2.37, "Ti1–Br4": 2.35, "Ti1–Br5": 2.36}, "bader_charge_e": -0.2, "bader_charges_e": {"Ti1": 1.72, "Br2": -0.49, "Br3": -0.49, "Br4": -0.43, "Br5": -0.5}, "work_function_eV": {"clean": 4.95, "with_it": 5.19}, "largest_move_of_a_slab_atom_Å": 0.07, "wavenumbers_cm-1": "23i 12 17 19 26 30 58 61 77 91 92 201 325 343 347", "structure_Å": "Ti1 0.00 0.00 3.05; Br2 0.91 -2.13 2.57; Br3 -2.28 0.34 2.50; Br4 -0.13 -0.08 5.40; Br5 1.45 1.83 2.67"}}, "notes": ["TiBr4* is taken as it lands from the gas, with no full bond from its Ti to the slab. A form with one may be much lower, and may be the one in which it lands on another face.", "In RPBE the reactant lies above the free molecule at this structure, so that method's rates here mean little."], "doubts": ["Some of these results are doubtful; see the notes after them."], "notes_on_the_results": {"doubts": ["TiBr3* moves an atom of the slab by 1.33 Å, so it doesn't simply lie on the face as that was cut."]}, "run_times": ["a search for a fragment's poses with the learned potential PET-MAD (95 atoms): 540 s on 16 vCPUs (AMD EPYC).", "a search for a step's saddles with the learned potential PET-MAD, 2 runs (95 atoms): 1,461 to 2,021 s each on 16 vCPUs (AMD EPYC, Intel Xeon).", "rev-vdW-DF2 search for a saddle and its ends in our DFT code, with the learned potential PET-MAD choosing the steps, 3 runs (95 atoms): 961 to 3,722 s each on 16 vCPUs (AMD EPYC).", "rev-vdW-DF2 relaxation of a slab in our DFT code (90 atoms): 52 s on 16 vCPUs (Intel Xeon).", "rev-vdW-DF2 single point on a slab in our DFT code, with a search for lower electronic states, 3 runs (90 to 95 atoms): 22 to 600 s each on 16 vCPUs (AMD EPYC, Intel Xeon).", "r²SCAN+rVV10 single point on a slab in our DFT code, with a search for lower electronic states, 2 runs (90 to 95 atoms): 124 to 1,172 s each on 16 vCPUs (AMD EPYC, Intel Xeon).", "optB88-vdW single point on a slab in our DFT code, with a search for lower electronic states, 2 runs (90 to 95 atoms): 68 to 104 s each on 16 vCPUs (Intel Xeon).", "RPBE single point on a slab in our DFT code, with a search for lower electronic states, 2 runs (90 to 95 atoms): 28 to 38 s each on 16 vCPUs (AMD EPYC).", "searches for saddles and their ends with a learned potential, and not DFT (95 atoms): 7 s on one shared H100.", "rev-vdW-DF2 force constants of an adsorbate by finite differences in our DFT code (95 atoms): 360 s on 16 vCPUs (AMD EPYC)."]}